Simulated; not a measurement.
{"formula": "SrCdGa3", "space_group": "I-4m2", "property": "optical response and colour of a metal", "method": {"name": "r²SCAN", "program": "dft", "known_error": "In our tests on 21 metals, its reflectance near 633 nm missed the measured one by 4 percentage points in the median, but by 19 to 28 in copper, TiN and AuAl₂, and in an earlier test by 38 in VN."}, "notes": ["The spectrum is that of independent particles, without local fields or spin–orbit coupling. The free electrons' damping isn't calculated, but taken as 0.1 eV. The transitions between bands are smeared by 0.1 eV, and their lifetimes, which would smooth peaks and dips, are left out.", "A reflectance is a flat surface's at normal incidence, and the colour is that of its mirror reflection in daylight. They and ε are means over polarisations. The film is free-standing and has that mean ε, and the sunlight is AM1.5G. The sphere is far smaller than the wavelength, and a value for a range is a mean over photon energy. The dip is the lowest clear local minimum from 390 to 750 nm, and its place is only rough.", "The lowest plasmon is taken as the first energy at which ε₁ rises through zero with an ε₂ under 2, or under 5 if that zero is sharp. The strongest peak of energy loss can lie far higher. Over 8 eV ε₁ often grazes zero, so the plasmon can be many eV wide, and another zero could have counted. Its energy hasn't been tested against measurement."], "structure": {"cell": {"a": 4.437, "c": 11.227}, "sites": [["Sr", "2a", 0, 0, 0], ["Cd", "2c", 0, 0.5, 0.25], ["Ga", "2d", 0, 0.5, 0.75], ["Ga", "4e", 0, 0, 0.3883]], "relaxed_in": "r²SCAN", "starting_structure": "a calculated one from the Alexandria database"}, "values": {"unscreened_plasma_energy_of_free_electrons_eV": 4.83, "least_unscreened_plasma_energy_over_polarisations_eV": 3.66, "polarisation_of_plasmon_and_onset": "across c", "lowest_plasmon_eV": 11.9, "interband_onset_eV": null, "reflectance_percent": {"450 nm": 58, "550 nm": 61, "633 nm": 61, "650 nm": 60}, "permittivity_at_633_nm": {"ε1": 3.0, "ε2": 35}, "dip_in_reflectance": {"wavelength_nm": 430, "reflectance_percent": 58}, "interband_ε2": {"0.5 eV": 36, "0.75 eV": 25, "1 eV": 20, "1.25 eV": 22, "1.5 eV": 20, "2 eV": 34, "3 eV": 17, "5 eV": 4.9}, "colour_CIELAB": {"L*": 82, "a*": 1, "b*": 2, "C*": 2}, "sunlight_absorbed_by_an_opaque_piece_percent": 40, "daylight_through_a_10_nm_film_percent": 16, "width_of_hyperbolic_range_eV": 0.0, "absorption_of_a_small_sphere_in_water_um2_per_um3": {"400 to 700 nm": 12, "700 to 1350 nm": 5.7}, "mean_interband_ε2_from_800_to_2500_nm": 24}, "ground_state": {"method": "r²SCAN", "program": "dft", "energy_above_hull_meV_per_atom": 13, "magnetic_order": "none"}, "notes_on_the_results": {"notes": ["The free electrons' plasma energy is 4.83 eV (5.3 across c and 3.7 along c). The plasmon is given for light polarised across c, where the crystal conducts best. That polarisation's ε₁ first rises through zero at 1.32 eV, but with an ε₂ of 14 that is too damped to count as a plasmon. The lowest zero that is sharp, or has little loss, is the plasmon at 11.90 eV.", "Up to 8 eV, the mean ε₂ of the transitions between bands has a local peak of 34 at 2.0 eV. For light polarised across c, the ε₂ of the transitions between bands is already over 1 at 0.3 eV, the lowest energy that is looked at, so no onset is given. A clear window, in which it stays under 1 just above the plasmon, is looked for only where the plasmon lies under 5 eV.", "At 633 nm, by axis, ε is 6.0 + 38i across c and −2.9 + 28i along c.", "Between 0.5 and 5 eV, a small sphere of it in water absorbs with its most prominent peak at 1.36 eV, where its cross-section for each volume is 7.4 μm² per μm³ and ε is 1.2 + 14i for the polarisation that absorbs most. By 5 eV that cross-section has risen further, to 96. The sphere's plasmon needs ε₁ near −3.5 and a small ε₂.", "From 0.58 eV to 1.32 eV, ε₁ is negative for one polarisation and positive for another, and that is the widest of several such stretches. But to count as hyperbolic it has to be larger in size than ε₂ in both, and no such range is 0.05 eV wide. Within that stretch it comes nearest at 1.08 eV, where ε is −11 + 15i across c and 16 + 35i along c."]}, "run_times": {"this_property": ["r²SCAN single point with independent-particle optics (5 atoms, 512 k-points, 72 bands, k·p interpolation between the k-points): 67 s on 4 vCPUs (Intel Xeon)."]}}